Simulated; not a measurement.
{"material": "P6/mmm YCu₅(10-10) on Fm-3m HoS(100)", "family": "joints between two conductors", "design": {"substrate": "HoS", "film": "YCu5", "fit": 1}, "method": "One abrupt interface between two stoichiometric slabs in vacuum, at 0 K, with the film strained to the substrate. Indices are on the axes of each space group's standard setting. Each crystal was relaxed beforehand in r²SCAN+rVV10 in VASP. The learned potential PET-MAD ranked its faces and endings, and with D3 chose the arrangement, and but for magnetic metals and some other magnets set the film's thinning and inner displacements and each slab's far face, which DFT holds as they are. r²SCAN+rVV10 in our DFT code (PAW, 480 eV, dipole correction) relaxed up to 6 Å on each side of the interface, and the same atoms of each slab alone, for up to three pairs of endings. The values are those of the pair with the highest work of separation less the cost of its two cuts, which is the potential's less what the bare slabs gain in DFT.", "check_against_measurements": {"summary": "The works were compared with published values for 30 pairs. The 6 pairs of solid elements, whose values rest on estimated surface energies, were 0.27 J/m² off (root mean square), but the 24 of a metal on a carbide, nitride or boride, mostly measured as liquid drops and then raised by 28% (the median by which the solid metals' calculated surface energies exceed their liquids' measured surface tensions), were 1.3 J/m² too high on average, and their differences hardly beat predicting none (1.15 against 1.26 J/m²). The work functions of 41 faces, nearly all of elements, were 0.31 eV off, and 0.11 eV too low on average. Works between other compounds, and the distance, are unchecked. About a fifth of the library was added after this comparison: most of its magnets, ordered alloys and semimetals, every crystal of over 24 atoms, and those with Pr, Nd or a noble gas.", "properties": {"work of separation": {"bar": "missed, with an error in a change of 1.18 J/m², against a bar of 0.45 and 1.44 for predicting no change", "least_change_taken_as_resolved": "1.45 J/m²"}, "contact potential": {"bar": "missed, with an error in a change of 0.41 eV, against a bar of 0.30 and 0.82 for predicting no change", "least_change_taken_as_resolved": "0.45 eV"}}}, "warnings": ["The 4f electrons of Ho are held in the core, as for a trivalent atom, by pslibrary's PAW files with an added f projector that was set by agreement with VASP.", "Nothing tests how far the two crystals would react in time, or whether this interface could be grown. Other faces, endings or oxygen contents can give very different values."], "caution": "Some of these results are doubtful; see the notes after them.", "substrate": {"formula": "HoS", "space_group": "Fm-3m", "lattice_lengths_A": [5.457, 5.457, 5.457], "face": "(100)", "cells_in_the_ending": 1, "outer_planes_before_relaxing": "HoS, HoS at 2.7 Å", "on_the_relaxed_bare_face": "each element's outermost atom lies at a depth of 0.0 Å for S and 0.4 Å for Ho", "bare_work_function_eV": 2.43}, "film": {"formula": "YCu5", "space_group": "P6/mmm", "lattice_lengths_A": [4.995, 4.995, 4.01], "face": "(10-10)", "cells_in_the_ending": 1, "outer_planes_before_relaxing": "Cu, Cu₂ at 0.7 Å, Cu at 1.4 Å, YCu at 2.9 Å", "on_the_relaxed_bare_face": "each element's outermost atom lies at a depth of 0.0 Å for Cu and 2.7 Å for Y", "note": "The lattice lengths are the unstrained crystal's, and the bare levels the strained film's.", "bare_work_function_eV": 4.36}, "fit": "3 cells of YCu₅(10-10) on 4 of HoS(100), with [0001] along [011], in 59.6 Å² and 94 atoms; the film is strained by +3.0% and −3.8% in the plane and +0.7% along its normal", "values": {"work_of_separation_J_per_m2": 1.77, "shortest_distance_across_A": 2.35, "contact_potential_eV": 1.93}, "standard_errors": {}, "definitions": {"work_of_separation_J_per_m2": "The energy to part the interface into two relaxed slabs, with the film still strained.", "shortest_distance_across_A": "The shortest distance between an atom of the substrate and one of the film.", "contact_potential_eV": "The film's work function less the substrate's, on the bare faces that join."}, "search": ["the learned potential PET-MAD, with D3's dispersion, relaxed 32 placings of 2 pairs of endings, and has a work of separation of 1.88 J/m² for this one", "HoS ends, before relaxing and in one cell of its face, in HoS, HoS at 2.7 Å", "YCu₅ ends, before relaxing and in one cell of its face, in Cu, Cu₂ at 0.7 Å, Cu at 1.4 Å, YCu at 2.9 Å", "the potential has no spin, and was given Y in place of Ho"], "other_endings": ["in the same DFT with YCu₅ ending in YCu, Cu at 1.4 Å, Cu₂ at 2.2 Å, Cu at 2.9 Å, which ranks 0.10 J/m² behind: contact potential +0.99 eV and work of separation 1.66 J/m², with a bare work function of 3.42 eV for YCu₅ and Cu–Ho nearest across (its joined cell's furthest atom, of Ho, moved 0.20 Å)"], "bonding": "shortest distance across 2.35 Å (Cu–S, the film's atom first); contacts within 1.17 times their covalent radii and 0.7 Å of both atoms' shortest: Cu–S 3.4 per nm² at 2.35–2.37 Å, Cu–Ho 20.1 per nm² at 2.78–3.31 Å", "structure": {"cell_A": [[3.859, 0.0, 0.0], [0.0, 15.435, 0.0], [0.0, 0.0, 38.4]], "symbols": "Ho S Ho S Ho S Ho S Ho S Ho S Ho S Ho S Ho S Ho S Ho S Ho S Ho S Ho S Ho S Ho S Ho S Ho S Ho S Ho S Y Cu Cu Cu Cu Cu Y Cu Cu Cu Cu Cu Y Cu Cu Cu Cu Cu Y Cu Cu Cu Cu Cu Y Cu Cu Cu Cu Cu Y Cu Cu Cu Cu Cu Y Cu Cu Cu Cu Cu Y Cu Cu Cu Cu Cu Y Cu Cu Cu Cu Cu", "substrate_atoms": 40, "positions_from_the_learned_potential_A": [[3.86, 0.0, 7.07], [1.93, 1.93, 6.76], [1.93, 1.93, 9.64], [3.86, 0.0, 9.71], [0.0, 0.0, 12.43], [1.93, 1.93, 12.43], [1.93, 1.93, 15.14], [3.86, 15.43, 15.27], [3.85, 0.02, 18.25], [1.92, 1.92, 17.85], [3.86, 3.86, 7.07], [1.93, 5.79, 6.76], [1.93, 5.79, 9.64], [3.86, 3.86, 9.71], [-0.0, 3.86, 12.43], [1.93, 5.79, 12.43], [1.93, 5.8, 15.14], [3.86, 3.86, 15.24], [3.85, 3.86, 18.11], [1.93, 5.81, 17.86], [3.86, 7.72, 7.07], [1.93, 9.65, 6.76], [1.93, 9.65, 9.64], [3.86, 7.72, 9.71], [-0.0, 7.72, 12.43], [1.93, 9.65, 12.43], [1.93, 9.65, 15.14], [3.86, 7.73, 15.29], [3.85, 7.71, 18.29], [1.92, 9.7, 17.86], [3.86, 11.58, 7.07], [1.93, 13.51, 6.76], [1.93, 13.51, 9.64], [3.86, 11.58, 9.71], [3.86, 11.58, 12.43], [1.93, 13.51, 12.43], [1.93, 13.5, 15.14], [3.86, 11.58, 15.26], [3.85, 11.59, 18.63], [1.92, 13.46, 17.86], [1.93, 14.23, 31.56], [3.86, 1.36, 31.64], [1.93, 1.37, 30.22], [0.0, 0.07, 29.52], [0.0, 12.95, 29.52], [1.93, 14.23, 28.76], [1.93, 1.37, 27.34], [0.0, 14.23, 27.34], [1.93, 14.23, 25.92], [0.0, 12.95, 25.19], [0.0, 0.08, 25.2], [1.93, 11.66, 24.49], [1.93, 14.25, 23.02], [0.0, 1.4, 23.02], [1.93, 1.34, 21.37], [0.0, 15.42, 21.05], [3.86, 13.03, 21.11], [1.93, 14.13, 20.14], [1.93, 9.08, 31.56], [3.86, 11.66, 31.64], [1.93, 11.66, 30.22], [0.0, 10.36, 29.52], [0.0, 7.81, 29.52], [1.93, 9.09, 28.76], [1.93, 11.66, 27.34], [0.0, 9.08, 27.34], [1.93, 9.09, 25.92], [0.0, 7.8, 25.19], [0.0, 10.37, 25.2], [1.93, 6.51, 24.48], [1.93, 9.08, 23.04], [0.0, 11.67, 23.08], [1.93, 11.65, 21.35], [3.86, 10.28, 21.13], [3.86, 7.9, 21.08], [1.93, 9.16, 20.15], [1.93, 3.94, 31.56], [3.86, 6.51, 31.64], [1.93, 6.51, 30.22], [0.0, 5.22, 29.52], [0.0, 2.66, 29.52], [1.93, 3.94, 28.76], [1.93, 6.52, 27.34], [0.0, 3.94, 27.34], [1.93, 3.94, 25.92], [0.0, 2.66, 25.19], [0.0, 5.23, 25.2], [1.93, 1.37, 24.48], [1.93, 3.94, 23.03], [0.0, 6.47, 23.04], [1.93, 6.56, 21.4], [3.86, 5.21, 20.94], [0.0, 2.71, 20.94], [1.93, 3.99, 20.28]], "relaxed_positions_A": [[3.86, 0.0, 7.07], [1.93, 1.93, 6.76], [1.93, 1.93, 9.64], [3.86, 0.0, 9.71], [0.0, 0.0, 12.43], [1.93, 1.93, 12.43], [1.93, 1.92, 15.12], [3.86, 15.43, 15.24], [3.86, 0.04, 18.15], [1.93, 1.92, 17.81], [3.86, 3.86, 7.07], [1.93, 5.79, 6.76], [1.93, 5.79, 9.64], [3.86, 3.86, 9.71], [0.0, 3.86, 12.43], [1.93, 5.79, 12.43], [1.93, 5.8, 15.13], [3.86, 3.86, 15.21], [3.86, 3.85, 18.06], [1.93, 5.8, 17.83], [3.86, 7.72, 7.07], [1.93, 9.65, 6.76], [1.93, 9.65, 9.64], [3.86, 7.72, 9.71], [0.0, 7.72, 12.43], [1.93, 9.65, 12.43], [1.93, 9.64, 15.12], [3.86, 7.72, 15.25], [3.86, 7.69, 18.19], [1.93, 9.71, 17.82], [3.86, 11.58, 7.07], [1.93, 13.51, 6.76], [1.93, 13.51, 9.64], [3.86, 11.58, 9.71], [3.86, 11.58, 12.43], [1.93, 13.51, 12.43], [1.93, 13.51, 15.12], [3.86, 11.58, 15.22], [3.86, 11.59, 18.61], [1.93, 13.46, 17.82], [1.93, 14.23, 31.54], [3.86, 1.37, 31.62], [1.93, 1.37, 30.2], [0.0, 0.07, 29.5], [0.0, 12.96, 29.5], [1.93, 14.23, 28.74], [1.93, 1.37, 27.32], [0.0, 14.23, 27.32], [1.93, 14.23, 25.9], [0.0, 12.95, 25.17], [0.0, 0.08, 25.18], [1.93, 11.66, 24.48], [1.93, 14.25, 22.97], [0.0, 1.38, 22.99], [1.93, 1.33, 21.33], [0.0, 15.44, 20.94], [3.86, 13.01, 21.05], [1.93, 14.14, 20.09], [1.93, 9.08, 31.54], [3.86, 11.66, 31.62], [1.93, 11.66, 30.2], [0.0, 10.36, 29.5], [0.0, 7.81, 29.5], [1.93, 9.09, 28.74], [1.93, 11.66, 27.32], [0.0, 9.09, 27.32], [1.93, 9.09, 25.9], [0.0, 7.8, 25.17], [0.0, 10.37, 25.18], [1.93, 6.51, 24.46], [1.93, 9.07, 22.98], [0.0, 11.66, 23.05], [1.93, 11.65, 21.29], [3.86, 10.29, 21.07], [3.86, 7.88, 20.96], [1.93, 9.15, 20.1], [1.93, 3.94, 31.54], [3.86, 6.51, 31.62], [1.93, 6.51, 30.2], [0.0, 5.22, 29.5], [0.0, 2.66, 29.5], [1.93, 3.94, 28.74], [1.93, 6.52, 27.32], [0.0, 3.94, 27.32], [1.93, 3.94, 25.9], [0.0, 2.66, 25.17], [0.0, 5.23, 25.18], [1.93, 1.37, 24.46], [1.93, 3.94, 23.0], [0.0, 6.5, 23.0], [1.93, 6.56, 21.34], [3.86, 5.21, 20.9], [0.0, 2.7, 20.89], [1.93, 3.97, 20.24]], "largest_force_eV_per_A": 0.022}, "notes_on_the_results": {"known_limit": "Where our DFT code holds a lanthanide's 4f shell in the core, it uses pslibrary's PAW files with an added f projector. That projector was set by agreement with VASP, so a repeat in VASP isn't wholly independent. "}, "run_times": ["structure search with the learned potential PET-MAD and D3 (94 atoms): 155 s on 16 vCPUs (AMD EPYC).", "r²SCAN+rVV10 relaxation of a slab in our DFT code, 5 runs (40 to 94 atoms): 58 to 395 s each on 16 vCPUs (Intel Xeon).", "r²SCAN+rVV10 single point of a slab in our DFT code, 5 runs (40 to 94 atoms): 38 to 514 s each on 16 vCPUs (Intel Xeon)."]}